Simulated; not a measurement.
{"formula": "BaBi3Fe3TiO12", "space_group": "R3", "property": "dielectric response", "method": {"name": "r²SCAN+U (U = 2.5 eV on Fe and 1.4 eV on Ti) finite displacements for the vibrations and the Born charges, by forces and Berry phases, and HSE06 perturbation theory for the electronic permittivity, at 0 K, in its magnetic order", "program": "dft", "known_error": "In our tests of this method on magnetic insulators in which HSE06 gave a value, most of them with a U, the electronic permittivity was typically 5% from the measured one (12 crystals, whose mean errors reached 10%), and the static one typically 7% (15, many measured at room temperature, whose mean errors reached 21%)."}, "notes": ["Perturbation theory here doesn't take r²SCAN with spin, so the electronic permittivity is HSE06's, on the same structure.", "r²SCAN can greatly overstate the polar distortion of a salt of Pb or Bi, and the frequencies and the static permittivity may then be well off.", "The indices and the reflectance, at normal incidence, hold well below the gap and above the vibrations, and the polarisability is by Clausius and Mossotti's relation. A single permittivity is a mean over directions, and the single index and the reflectance follow from the mean electronic permittivity. The principal indices are listed lowest first, and the birefringence is their spread.", "Tensors have x along a and y in the plane of a and b, and a Born tensor is that of the atom at its site's listed position, with a row for each direction of the field. An element's sites are numbered in the structure's order.", "The listed frequencies are harmonic, at Γ and transverse, with each degenerate set given once. Stability away from Γ wasn't calculated.", "The static permittivity is for a cell that keeps its shape, so it leaves out any part from a piezoelectric strain.", "The values leave out spin–orbit coupling.", "The remaining notes are on the crystal's structure and ground state.", "In our tests on oxides, the gap in r²SCAN with a U missed measured ones by 0.5 eV on average, and was about as often too wide as too narrow.", "r²SCAN+U can choose the wrong magnetic order, or give one to a crystal that really has none."], "structure": {"cell": {"a": 5.623, "c": 27.9}, "sites": [["Ba", "3a", 0, 0, 0.0004], ["Bi", "3a", 0, 0, 0.2341], ["Bi", "3a", 0, 0, 0.4846], ["Bi", "3a", 0, 0, 0.7337], ["Fe", "3a", 0, 0, 0.1264], ["Fe", "3a", 0, 0, 0.3748], ["Fe", "3a", 0, 0, 0.877], ["Ti", "3a", 0, 0, 0.6197], ["O", "9b", 0.0037, 0.4444, 0.2555], ["O", "9b", 0.1135, 0.7621, 0.8428], ["O", "9b", 0.1238, 0.3475, 0.0918], ["O", "9b", 0.1543, 0.7997, 0.3422]], "relaxed_in": "r²SCAN+U (U = 2.5 eV on Fe and 1.4 eV on Ti)", "starting_structure": "a calculated one from the Materials Project"}, "values": {"static_permittivity": 43.1, "electronic_permittivity": 5.81, "ionic_permittivity": 37.2, "refractive_index": 2.41, "principal_refractive_indices": [2.321, 2.453, 2.453], "birefringence": 0.132, "reflectance_below_the_gap": 0.171, "electronic_polarisability_Å3_per_formula_unit": 37.4, "static_permittivity_tensor": [[52.7, 0, 0], [0, 52.7, 0], [0, 0, 23.8]], "electronic_permittivity_tensor": [[6.02, 0, 0], [0, 6.02, 0], [0, 0, 5.39]], "born_charges_e": [{"site": "Ba", "mean": 2.92, "tensor": [[2.95, 0.03, 0], [-0.03, 2.95, 0], [0, 0, 2.86]]}, {"site": "Bi1", "mean": 4.58, "tensor": [[4.82, 0.14, 0], [-0.14, 4.82, 0], [0, 0, 4.09]]}, {"site": "Bi2", "mean": 4.56, "tensor": [[4.72, 0.17, 0], [-0.17, 4.72, 0], [0, 0, 4.25]]}, {"site": "Bi3", "mean": 4.35, "tensor": [[4.61, -0.01, 0], [0.01, 4.61, 0], [0, 0, 3.84]]}, {"site": "Fe1", "mean": 3.85, "tensor": [[4.07, -0.05, 0], [0.05, 4.07, 0], [0, 0, 3.4]]}, {"site": "Fe2", "mean": 3.99, "tensor": [[4.29, -0.11, 0], [0.11, 4.29, 0], [0, 0, 3.38]]}, {"site": "Fe3", "mean": 4.4, "tensor": [[4.92, -0.05, 0], [0.05, 4.92, 0], [0, 0, 3.36]]}, {"site": "Ti", "mean": 5.47, "tensor": [[5.26, -0.25, 0], [0.25, 5.26, 0], [0, 0, 5.89]]}, {"site": "O1", "mean": -2.97, "tensor": [[-3.2, -0.81, -0.86], [-0.81, -3.18, -0.96], [-0.71, -1.03, -2.52]]}, {"site": "O2", "mean": -2.81, "tensor": [[-3.32, 0.35, -0.2], [0.17, -2.66, -0.48], [-0.09, -0.55, -2.44]]}, {"site": "O3", "mean": -2.8, "tensor": [[-2.4, -0.17, -0.48], [0.03, -3.49, 0.09], [-0.47, 0.2, -2.52]]}, {"site": "O4", "mean": -2.8, "tensor": [[-3.26, 0.85, 0.15], [0.74, -2.25, -0.28], [0.43, -0.37, -2.89]]}], "infrared_active_frequencies_cm-1": [48, 58, 96, 99, 102, 118, 139, 147, 175, 196, 211, 221, 224, 240, 247, 250, 259, 265, 273, 280, 304, 316, 329, 337, 366, 377, 406, 436, 437, 452, 488, 502, 518, 550, 555, 629, 662, 757], "permittivity_that_each_adds": [1.51, 1.28, 11.1, 0.1, 0.03, 0.0, 5.95, 2.06, 0.67, 0.1, 0.62, 0.01, 0.2, 0.83, 4.36, 0.17, 0.02, 1.76, 0.19, 0.05, 1.75, 1.26, 1.42, 0.22, 0.13, 0.27, 0.02, 0.1, 0.03, 0.02, 0.0, 0.39, 0.02, 0.07, 0.48, 0.0, 0.01, 0.03], "other_optical_frequencies_cm-1": [], "highest_polar_longitudinal_frequency_cm-1": 772}, "measured": ["Measured on Bi0.75Ba0.25Fe0.75Ti0.25O3 (alloy): static permittivity 557 (ceramic, doped with 0.1 wt% MnO2)."], "ground_state": {"method": "r²SCAN+U", "program": "dft", "energy_above_hull_meV_per_atom": 20, "magnetic_order": "antiferromagnetic"}, "notes_on_the_results": {"notes": ["Of the 37.2 that the ions add to the mean permittivity, 11.1 comes from the vibration at 96 cm⁻¹ (kinetic energy 46% Bi, 26% O and 18% Ba), 5.95 from that at 139 cm⁻¹ (52% Ba, 27% O and 13% Fe) and 4.36 from that at 247 cm⁻¹ (49% Fe and 45% O). The lowest vibration that adds 0.1 or more is at 48 cm⁻¹ (82% Bi), and adds 1.51. The polar vibrations' mean frequency, weighted by what each adds and taken over inverse squares, is 114 cm⁻¹.", "The lowest optical vibration's kinetic energy is 82% Bi, and the highest one's 94% O.", "For comparison, the crystal was relaxed again and calculated wholly in PBEsol, with a U of 3.5 eV on Fe. Its volume there is 2.0% smaller. Its gap on the k-mesh is then 1.99 eV. That gives a mean electronic permittivity of 7.55 and a static one of 46.3, with the lowest vibration at 55 cm⁻¹. That relaxation, and any run in PBEsol with phonons or Berry phases, count in this record's times, but not in its values."]}, "run_times": {"this_property": ["r²SCAN+U finite-difference Γ-point phonons with their ground state (40 atoms, 49 k-points, spin-polarised): 25 min on 16 vCPUs (AMD EPYC).", "r²SCAN+U single point with Berry-phase polarisation, 41 runs (40 atoms, 5×5×5 k-mesh, spin-polarised): 34 s to 4.5 min each on 16 vCPUs, summing to 1.7 h.", "HSE06 single point (40 atoms, 16 k-points, spin-polarised): 82 s on 16 vCPUs (AMD EPYC).", "HSE06 DFPT permittivity and Born charges with their ground state (40 atoms, 16 k-points, further k-points of its own for the field's response, spin-polarised): 18 min on 32 vCPUs (AMD EPYC).", "PBEsol+U single point, 2 runs (40 atoms, spin-polarised): 11 s (16 k-points) and 42 s (98 k-points) on 4 vCPUs (Intel Xeon 6975P-C).", "PBEsol+U relaxation (40 atoms, 16 k-points, spin-polarised, 8 steps): 70 s on 4 vCPUs (Intel Xeon Platinum 8488C).", "PBEsol+U single point with band energies (40 atoms, 98 k-points, bands at 45 k-points, spin-polarised): 2.2 min on 4 vCPUs (Intel Xeon 6975P-C).", "PBEsol+U single point with band energies (40 atoms, 98 k-points, bands at 26 k-points, spin-polarised): 31 s on 16 vCPUs (AMD EPYC).", "PBEsol+U DFPT Γ-point phonons, permittivity and Born charges with their ground state (40 atoms, 49 k-points, further k-points of its own for the field's response, spin-polarised): 7.8 min on 16 vCPUs (AMD EPYC).", "Together these used 46 vCPU-hours."]}}